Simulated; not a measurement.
{"formula": "Hg4CdTeSe4", "space_group": "I-4m2", "property": "surface energy and work function", "of": {"face": "(0 0 1)", "terminations": ["half a plane of Hg, with Se at 1.52 Å, Hg at 3.03 Å and Se at 4.53 Å beneath it as cut", "half a plane of Hg, with Te at 1.73 Å beneath it as cut"]}, "method": {"name": "r²SCAN+rVV10 on a slab", "program": "dft", "known_error": "In our r²SCAN tests, work functions were 0.2 eV too low on average and up to 0.7 (37 faces of 16 crystals), and five elements' mean surface energies within 21% of measurement; compounds' are untested."}, "notes": ["The surface stress is rough: in our test on one face of a metal, it went from 0.8 to 1.9 N/m with the mesh and the thickness.", "The cut leaves half of one plane on each side, and a face that ends in a whole plane can have very different values.", "The cut breaks 5.2 Hg–Se (2.67 Å) and 5.2 Hg–Te (2.80 Å) bonds per nm², for the two new faces together.", "The slab's two sides differ, so its energy and stress are their means, and any pair of numbers is in the order of the terminations.", "The slab is bare and stoichiometric. A learned potential (PET-OMat) chose its cut and starting positions, from which r²SCAN+rVV10 relaxed it, with its middle held. A reconstruction may have been missed, and no other thickness was tried.", "The values leave out spin–orbit coupling."], "caution": "Some of these results are doubtful; see the notes after them.", "structure": {"cell": {"a": 4.404, "c": 30.912}, "sites": [["Hg", "4e", 0, 0, 0.1942], ["Hg", "4e", 0, 0, 0.4037], ["Cd", "2a", 0, 0, 0], ["Te", "2c", 0, 0.5, 0.25], ["Se", "4f", 0, 0.5, 0.0476], ["Se", "4f", 0, 0.5, 0.6452]], "relaxed_in": "r²SCAN+rVV10", "starting_structure": "a calculated one, made by putting other elements into a structure from the Materials Project or the Crystallography Open Database and relaxing it with the learned potential PET-OMat", "slab": {"atoms": 20, "thickness_A": 15.5, "surface_cell": {"a": 6.23, "b": 6.23, "gamma": 90.0}}}, "values": {"mean_surface_energy_J_per_m2": 0.24, "work_function_eV": null, "mean_tensile_surface_stress_averaged_over_directions_N_per_m": 0.3, "outer_atoms_move_out_from_slab_middle_A": [{"Hg": -1.3}, {"Hg": -1.51}]}, "ground_state": {"method": "r²SCAN+rVV10", "program": "dft", "energy_above_hull_meV_per_atom": 23, "magnetic_order": "none"}, "notes_on_the_results": {"notes": ["The crystal has next to no gap, but the slab has one of 0.72 eV, and its Fermi level is taken at the middle of that. So its levels are unreliable, and aren't given as values.", "Relaxing moves Hg atoms by up to 1.5 Å, so the values are of a face that has rearranged, and may no longer end as it was cut.", "The atoms of so soft a crystal can stay where the learned potential left them, with forces under the limit, so the outer atoms' moves are unsure.", "Another cut of this face gives 0.26 J/m², as the mean of its two sides.", "The remaining notes are on the crystal's structure and ground state.", "The ground state's bands, in r²SCAN+rVV10, touch or overlap only slightly, and that functional can close a real gap."]}, "run_times": {"this_property": ["The learned potential PET-OMat, first guess at the structure, which DFT may not use (10 atoms): 13 s on 4 vCPUs (Intel Xeon).", "The learned potential PET-OMat, screening and relaxations of candidate slabs, 3 runs (at most 112 atoms): from 46 s (1 face) to 6.5 min (14 faces) on 16 vCPUs, summing to 8.8 min.", "r²SCAN+rVV10 relaxation in a fixed cell, 3 runs (cell with vacuum): from 51 s (20 atoms, 36 k-points, 5 steps) to 2.7 min (20 atoms, 36 k-points, 6 steps) on 16 vCPUs, summing to 4.9 min.", "r²SCAN+rVV10 single point, 3 runs (cell with vacuum): from 54 s (20 atoms, 81 k-points) to 2.3 min (30 atoms, 52 k-points) on 16 vCPUs, summing to 4.6 min.", "r²SCAN+rVV10 single point, 3 runs: from 4.7 min (10 atoms, 810 k-points) to 10 min (10 atoms, 780 k-points) on 4 vCPUs, summing to 21 min.", "r²SCAN+rVV10 single point, 2 runs (cell with vacuum): 6 s (30 atoms, 52 k-points) and 8 s (50 atoms, 27 k-points) on one H100 GPU.", "r²SCAN+rVV10 single point with band energies, 3 runs (cell with vacuum): from 1.9 min (20 atoms, 81 k-points, bands at 20 k-points) to 6.8 min (50 atoms, 27 k-points, bands at 10 k-points) on 16 vCPUs (Intel Xeon), summing to 11 min.", "r²SCAN+rVV10 relaxation in a fixed cell, 2 runs (cell with vacuum, 6 steps): 8 s (30 atoms, 27 k-points) and 10 s (50 atoms, 12 k-points) on one H100 GPU.", "Together these used 9.1 vCPU-hours and 32 s of an H100.", "These runs were for 5 cuts of its faces together."]}}